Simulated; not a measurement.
{"formula": "Na4Sc3AsS8", "space_group": "R-3m", "property": "band gap", "method": {"name": "HSE06, without phonons or spin–orbit coupling, but for the values that name the coupling", "program": "dft", "known_error": "In our tests on 150 semiconductors to which it gave 1 to 4 eV, HSE06 missed the measured gap by 0.3 eV on average, and was up to about 1 eV too narrow in ionic ones."}, "notes": ["Whether the gap is direct is left open, since the calculated cell is nearly 4 copies of a smaller one, whose bands it folds together."], "values": {"band_gap_eV": 2.66, "gap_type": null, "least_direct_gap_eV": null, "band_gap_with_spin_orbit_eV": 2.66}, "structure": {"cell": {"a": 7.529, "c": 19.661}, "sites": [["Na", "3a", 0, 0, 0], ["Na", "9e", 0.5, 0, 0], ["Sc", "9d", 0.5, 0, 0.5], ["As", "3b", 0, 0, 0.5], ["S", "6c", 0, 0, 0.2393], ["S", "18h", 0.166, 0.834, 0.5719]], "relaxed_in": "r²SCAN", "starting_structure": "a calculated one from the Alexandria database"}, "ground_state": {"method": "r²SCAN", "program": "dft", "energy_above_hull_meV_per_atom": 29, "band_gap_eV": 2.09, "magnetic_order": "none"}, "notes_on_the_results": {"notes": ["Spin–orbit coupling doesn't change the gap in r²SCAN on this structure, and so is taken not to change HSE06's."]}, "run_times": {"this_property": ["HSE06 single point with band energies (16 atoms, 3×3×3 k-mesh, bands at 4 k-points): 13 s on 16 vCPUs (AMD EPYC).", "r²SCAN+SOC single point with band energies (16 atoms, 3×3×3 k-mesh, with a search for the band edges over many further k-points): 8 s on 16 vCPUs (Intel Xeon).", "Together these used 5.6 vCPU-minutes.", "Of these, the runs added for a study of the band edges with spin–orbit coupling (methods run: r²SCAN+SOC) used 2.1 vCPU-minutes.", "A calculation may also rest on runs that weren't added for it."]}}